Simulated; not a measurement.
{"material": "amorphous SiO₂/largely crystalline HfO₂ with an oxide layer of 50% Be and 50% Tm", "family": "dipole layers between amorphous silica and largely crystalline hafnia", "design": {"dopant": "Be", "codopant": "Tm", "share": 50}, "added_cations_1e14_per_cm2": {"Be": 3.63, "Tm": 3.63}, "method": "Learned potentials made this structure. NEP89 quenched the two films, and PET-MAD relaxed them, and then, with every mass set to 25 u, melted the middle of the stack at 5000 K, held it at 3200 K for 4.5 ps, cooled it to 1400 K in 9 ps and then to 100 K, and relaxed it. r²SCAN in our DFT code at 500 eV (PAW, Γ point, dipole correction) then relaxed it for up to 12 steps, towards 0.12 eV/Å. Atoms tagged 0 stayed where the potentials put them, and those tagged 2 moved as one body. The undoped stacks' and crystalline oxides' values were calculated beforehand in our DFT code, with the same PAW files. A threshold shift is the vacuum step of a blank, which is the same stack with a layer of HfO₂, less this stack's. The learned potential is poor for open 4f shells, so it melted Lu in place of Tm, and only the DFT relaxation tells the two apart. There Tm is trivalent, with its 4f electrons held in the core, so their levels are left out of the gap.", "check_against_measurements": "This method missed its check: for six elements, differences between mean shifts were 0.32 V off, where 0.25 was allowed and predicting no change gives 0.44. That supports a large change's direction, and not its size. The other quantities are unchecked. No measured shift was compared for Be. No measured shift was compared for Tm.", "limits": "There is no silicon channel, gate metal or fixed charge, and the layer was put at the interface by hand. The potentials have no explicit long-range electrostatics. PET-MAD's energies favour large dipoles more than r²SCAN's do, so it probably exaggerates differences between layers. The slab's free faces can set its gap. The melt's height is fixed by an assumed volume for each oxide, which the added thickness mostly repeats.", "note": "This is one small glass. Its step scatters from glass to glass by 0.6 to 1.2 V, depending on the layer, so only the mean of many is a prediction. A state's shares are as our DFT code divides it among the atoms, and another division would give other shares.", "caution": "Some of these results are doubtful; see the notes after them.", "zero_of_the_shifts": "The blank only adds HfO₂ to HfO₂, which should shift nothing, yet its vacuum step lies 0.26 ± 0.05 V from that of the stack with no layer, for an unknown cause. So the zero of these shifts is unsure by about that much, and those from the blank were mostly more negative than the measured ones. This layer's mean shift is negative from the blank and positive from the stack with no layer, so the calculation doesn't show which way it moves a threshold.", "threshold_shift_of_all_cells_V": {"mean": -0.06, "standard_error": 0.083, "cells": 127, "mean_from_the_stack_with_no_layer": 0.203}, "r2SCAN": {"vacuum_step_hafnia_less_silica_eV": -1.973, "slab_gap_eV": 3.942, "highest_filled_state_shares": {"O": 0.93, "Si": 0.01, "Hf": 0.03, "Tm": 0.01, "Be": 0.02}, "lowest_empty_state_shares": {"O": 0.39, "Si": 0.0, "Hf": 0.61, "Tm": 0.0, "Be": 0.0}, "threshold_shift_V": 0.997, "largest_force_left_eV_per_angstrom": 0.103, "dopants": {"Be": {"effective_coordination_number": 3.18, "oxygen_bond_angstrom": 1.59, "share_of_its_oxygens_on_Si": 0.55, "share_of_its_oxygens_on_Hf": 0.36}, "Tm": {"effective_coordination_number": 5.44, "oxygen_bond_angstrom": 2.214, "share_of_its_oxygens_on_Si": 0.25, "share_of_its_oxygens_on_Hf": 0.7}}, "Si_O_Si_bridges": 44, "oxygens_on_one_Si": 8, "O_O_bonds": 0}, "structure_from_the_learned_potentials": {"cell_angstrom": [10.5, 10.5, 29.0], "elements": "O O O O O O Si O Si Si Si O O O O O Si Si Si O O O O O O Si Si Si O O O Si O O O O Si O O O O Si O O O O Si Si O O Si Si O O Si O O O O O Si Si Si Si O O O Si O O O Si O O Hf O O Hf O Hf O O O Hf O Hf O O O O Hf O Hf Hf Hf Hf O O O O O O Hf O O O Hf O Hf O O O O Hf O O Hf Hf O O O Hf O O Hf O Hf O O O Hf Hf O O O Hf Hf O O O O Hf O O Tm Be O Tm O O O O O O O Be Be O Tm O Tm Be", "tags": "101110011011010001010010011000100001011110010000100011110011111001010101211122122221221112212111211211222111121122221212211221122111221221112221111111111111111111", "positions_angstrom": [[7.634, 2.563, 10.062], [5.072, 6.774, 6.751], [6.525, 5.336, 8.866], [7.642, 4.542, 11.689], [1.305, 8.054, 12.228], [7.881, 7.636, 6.414], [1.552, 8.604, 6.756], [5.244, 6.551, 10.467], [5.012, 5.187, 9.529], [4.148, 9.952, 6.589], [8.266, 10.252, 11.888], [3.934, 6.874, 14.077], [2.979, 3.093, 6.658], [5.692, 2.604, 14.86], [3.766, 5.393, 8.481], [9.77, 1.144, 8.846], [4.413, 2.364, 6.89], [6.785, 8.48, 14.008], [8.202, 1.289, 9.25], [5.224, 3.853, 10.41], [1.189, 4.68, 8.24], [5.832, 3.13, 6.582], [1.631, 0.144, 12.563], [2.469, 7.542, 7.621], [9.342, 5.638, 5.693], [1.028, 6.479, 11.819], [3.288, 0.425, 12.23], [9.357, 4.074, 6.14], [6.7, 7.83, 8.606], [0.802, 9.751, 7.62], [1.128, 6.504, 10.185], [0.252, 5.694, 9.101], [4.373, 0.968, 6.042], [9.897, 6.681, 8.101], [2.63, 5.498, 6.158], [8.014, 6.861, 10.673], [3.447, 0.871, 9.043], [8.471, 1.13, 12.633], [0.838, 9.819, 10.163], [3.771, 1.72, 13.128], [9.974, 6.058, 12.24], [7.42, 2.819, 6.862], [1.883, 1.278, 8.86], [6.108, 2.472, 12.282], [0.444, 3.66, 6.052], [4.423, 2.023, 8.478], [1.805, 4.212, 6.783], [0.62, 0.262, 8.859], [7.274, 0.861, 16.318], [3.784, 10.035, 8.182], [9.432, 7.019, 6.56], [6.34, 7.835, 7.028], [3.877, 9.459, 12.624], [9.656, 4.865, 9.977], [6.722, 6.731, 9.737], [2.082, 5.55, 12.525], [8.34, 2.939, 5.454], [7.462, 1.465, 7.795], [5.359, 9.043, 14.592], [3.62, 0.661, 10.659], [5.019, 2.833, 13.426], [8.827, 5.536, 11.207], [3.939, 8.543, 13.985], [3.541, 6.37, 7.206], [8.438, 3.956, 7.538], [7.917, 0.014, 10.28], [2.795, 9.296, 5.884], [6.677, 3.364, 11.077], [5.598, 9.187, 6.464], [7.198, 9.224, 12.63], [0.24, 7.899, 6.017], [0.732, 9.486, 11.726], [7.799, 3.099, 21.528], [0.871, 3.492, 18.259], [9.788, 4.891, 17.72], [0.625, 5.137, 16.265], [7.798, 10.1, 21.529], [3.96, 1.345, 22.026], [1.515, 8.705, 19.005], [1.294, 6.594, 23.121], [7.842, 1.347, 23.486], [10.326, 6.596, 21.727], [10.326, 3.096, 21.729], [4.959, 4.928, 17.805], [2.589, 4.845, 23.497], [1.295, 3.094, 23.121], [6.597, 9.546, 18.215], [6.589, 6.845, 14.034], [1.511, 1.136, 19.217], [7.842, 4.846, 23.484], [6.549, 3.094, 23.115], [3.819, 8.316, 19.923], [9.212, 4.845, 22.013], [2.568, 2.926, 19.403], [2.544, 6.775, 19.346], [2.942, 10.146, 19.327], [0.148, 1.345, 23.541], [6.082, 2.992, 17.684], [8.773, 6.776, 17.818], [5.402, 1.344, 23.546], [6.577, 1.224, 19.451], [8.891, 2.678, 14.764], [1.295, 10.094, 23.121], [0.148, 4.846, 23.543], [2.548, 6.598, 21.539], [9.062, 1.415, 19.889], [1.858, 3.505, 16.278], [8.876, 4.856, 19.74], [7.399, 3.013, 15.881], [10.325, 10.094, 21.73], [5.491, 5.331, 15.889], [3.411, 3.395, 17.568], [5.073, 10.094, 21.734], [6.549, 6.593, 23.114], [2.589, 1.348, 23.498], [5.402, 8.343, 23.546], [7.994, 10.15, 19.427], [9.212, 1.345, 22.014], [3.894, 0.001, 17.64], [2.547, 3.099, 21.538], [7.8, 6.598, 21.528], [7.526, 6.433, 19.458], [2.681, 4.649, 14.923], [2.59, 8.347, 23.495], [3.961, 8.344, 22.024], [9.454, 10.024, 17.952], [10.314, 8.164, 18.123], [5.402, 4.844, 23.546], [7.841, 8.346, 23.483], [3.886, 1.461, 19.927], [5.727, 0.746, 17.658], [7.467, 3.04, 19.382], [0.148, 8.343, 23.543], [5.073, 3.094, 21.734], [6.311, 4.727, 19.535], [6.549, 10.093, 23.116], [9.213, 8.344, 22.013], [8.766, 2.99, 17.789], [0.66, 6.316, 18.745], [2.666, 8.852, 14.918], [5.073, 6.594, 21.732], [3.96, 4.844, 22.025], [2.547, 10.101, 21.539], [3.492, 4.878, 19.781], [10.333, 1.502, 18.014], [9.012, 1.379, 14.017], [3.294, 6.332, 17.513], [0.98, 10.158, 15.223], [9.679, 9.444, 12.075], [8.797, 8.266, 19.886], [4.643, 4.455, 13.331], [6.112, 6.682, 18.07], [1.2, 1.587, 16.167], [9.484, 0.147, 14.918], [8.208, 4.88, 16.321], [5.251, 5.832, 14.302], [3.17, 5.092, 13.481], [0.562, 8.26, 16.299], [2.17, 6.719, 15.696], [7.767, 8.736, 15.303], [7.191, 6.708, 16.198], [8.202, 10.225, 15.685]]}, "structure_after_r2SCAN": {"cell_angstrom": [10.5, 10.5, 29.0], "elements": "O O O O O O Si O Si Si Si O O O O O Si Si Si O O O O O O Si Si Si O O O Si O O O O Si O O O O Si O O O O Si Si O O Si Si O O Si O O O O O Si Si Si Si O O O Si O O O Si O O Hf O O Hf O Hf O O O Hf O Hf O O O O Hf O Hf Hf Hf Hf O O O O O O Hf O O O Hf O Hf O O O O Hf O O Hf Hf O O O Hf O O Hf O Hf O O O Hf Hf O O O Hf Hf O O O O Hf O O Tm Be O Tm O O O O O O O Be Be O Tm O Tm Be", "tags": "101110011011010001010010011000100001011110010000100011110011111001010101211122122221221112212111211211222111121122221212211221122111221221112221111111111111111111", "positions_angstrom": [[7.619, 2.55, 10.064], [5.072, 6.774, 6.751], [6.518, 5.332, 8.847], [7.636, 4.509, 11.698], [1.256, 8.054, 12.244], [7.881, 7.636, 6.414], [1.552, 8.604, 6.756], [5.239, 6.538, 10.457], [5.013, 5.177, 9.522], [4.148, 9.952, 6.589], [8.249, 10.28, 11.81], [3.899, 6.918, 13.962], [2.979, 3.093, 6.658], [5.557, 2.621, 14.831], [3.766, 5.393, 8.481], [9.77, 1.144, 8.846], [4.413, 2.364, 6.89], [6.731, 8.577, 13.891], [8.202, 1.289, 9.25], [5.224, 3.841, 10.396], [1.189, 4.68, 8.24], [5.832, 3.13, 6.582], [1.576, 0.144, 12.55], [2.469, 7.542, 7.621], [9.342, 5.638, 5.693], [0.988, 6.487, 11.794], [3.238, 0.445, 12.197], [9.357, 4.074, 6.14], [6.7, 7.83, 8.606], [0.802, 9.751, 7.62], [1.096, 6.55, 10.168], [0.252, 5.694, 9.101], [4.373, 0.968, 6.042], [9.897, 6.681, 8.101], [2.63, 5.498, 6.158], [8.005, 6.833, 10.659], [3.447, 0.871, 9.043], [8.511, 1.188, 12.476], [0.828, 9.807, 10.156], [3.682, 1.746, 13.091], [9.949, 6.054, 12.23], [7.42, 2.819, 6.862], [1.883, 1.278, 8.86], [6.064, 2.438, 12.271], [0.444, 3.66, 6.052], [4.423, 2.023, 8.478], [1.805, 4.212, 6.783], [0.62, 0.262, 8.859], [7.24, 1.001, 16.21], [3.784, 10.035, 8.182], [9.432, 7.019, 6.56], [6.34, 7.835, 7.028], [3.831, 9.475, 12.542], [9.665, 4.852, 9.978], [6.711, 6.722, 9.725], [2.058, 5.549, 12.447], [8.34, 2.939, 5.454], [7.462, 1.465, 7.795], [5.307, 9.1, 14.516], [3.605, 0.685, 10.649], [4.944, 2.852, 13.373], [8.811, 5.509, 11.198], [3.902, 8.574, 13.906], [3.541, 6.37, 7.206], [8.438, 3.956, 7.538], [7.905, -0.017, 10.207], [2.795, 9.296, 5.884], [6.661, 3.341, 11.082], [5.598, 9.187, 6.464], [7.109, 9.332, 12.518], [0.24, 7.899, 6.017], [0.685, 9.47, 11.705], [7.696, 3.235, 21.328], [0.77, 3.592, 18.066], [9.716, 5.014, 17.522], [0.552, 5.219, 16.066], [7.695, 10.236, 21.328], [3.857, 1.481, 21.825], [1.429, 8.83, 18.787], [1.192, 6.73, 22.92], [7.739, 1.483, 23.285], [10.224, 6.732, 21.526], [10.223, 3.232, 21.528], [4.883, 5.03, 17.66], [2.486, 4.981, 23.296], [1.192, 3.23, 22.921], [6.459, 9.678, 18.04], [6.543, 6.945, 13.883], [1.409, 1.242, 18.989], [7.739, 4.982, 23.283], [6.446, 3.23, 22.915], [3.721, 8.446, 19.729], [9.109, 4.981, 21.812], [2.448, 3.035, 19.219], [2.454, 6.902, 19.15], [2.85, 10.27, 19.118], [0.046, 1.48, 23.341], [5.994, 3.134, 17.532], [8.689, 6.904, 17.638], [5.3, 1.48, 23.346], [6.482, 1.357, 19.262], [8.746, 2.818, 14.549], [1.192, 10.23, 22.921], [0.045, 4.982, 23.342], [2.446, 6.734, 21.339], [8.972, 1.541, 19.678], [1.796, 3.579, 16.116], [8.793, 4.978, 19.55], [7.327, 3.168, 15.739], [10.222, 10.23, 21.529], [5.461, 5.4, 15.737], [3.33, 3.486, 17.421], [4.97, 10.23, 21.533], [6.446, 6.729, 22.914], [2.486, 1.484, 23.297], [5.299, 8.479, 23.346], [7.879, 10.274, 19.221], [9.109, 1.481, 21.813], [3.797, 0.123, 17.435], [2.444, 3.235, 21.338], [7.697, 6.734, 21.328], [7.45, 6.555, 19.277], [2.674, 4.701, 14.81], [2.487, 8.483, 23.294], [3.858, 8.48, 21.823], [9.329, 10.122, 17.736], [10.227, 8.286, 17.912], [5.299, 4.98, 23.346], [7.738, 8.482, 23.282], [3.78, 1.589, 19.731], [5.622, 0.898, 17.462], [7.381, 3.159, 19.196], [0.045, 8.479, 23.343], [4.97, 3.23, 21.533], [6.23, 4.848, 19.374], [6.446, 10.229, 22.915], [9.11, 8.48, 21.812], [8.67, 3.117, 17.582], [0.575, 6.437, 18.546], [2.638, 8.897, 14.837], [4.97, 6.73, 21.531], [3.857, 4.98, 21.824], [2.444, 10.236, 21.338], [3.403, 5.006, 19.601], [10.219, 1.599, 17.774], [8.949, 1.489, 13.886], [3.209, 6.425, 17.339], [0.934, 10.243, 14.998], [9.632, 9.428, 12.058], [8.7, 8.4, 19.696], [4.615, 4.476, 13.212], [6.017, 6.796, 17.914], [1.149, 1.68, 15.965], [9.429, 0.306, 14.825], [8.161, 5.022, 16.132], [5.221, 5.907, 14.182], [3.16, 5.107, 13.38], [0.462, 8.351, 16.094], [2.08, 6.786, 15.529], [7.721, 8.869, 15.165], [7.114, 6.842, 16.057], [8.156, 10.355, 15.582]]}, "notes_on_the_results": {"known_limit": "Where our DFT code holds a lanthanide's 4f shell in the core, it uses pslibrary's PAW files with an added f projector. That projector was set by agreement with VASP, so a repeat in VASP isn't wholly independent. "}, "run_times": ["melt and quench of 2 cells with the learned potential PET-MAD, 64 runs (162 atoms): 2,083 to 5,245 s each on 4 vCPUs (AMD EPYC, Intel Xeon).", "r²SCAN relaxation in our DFT code, 128 runs (162 atoms): 116 to 1,040 s each on 16 vCPUs (AMD EPYC, Intel Xeon).", "HSE06 single point in our DFT code, 4 runs (162 atoms): 441 to 1,067 s each on 16 vCPUs (AMD EPYC, Intel Xeon)."]}